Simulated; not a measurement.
{"formula": "GaSiTe", "space_group": "R-3m", "property": "dielectric response", "method": {"name": "r²SCAN perturbation theory for the field, and r²SCAN+rVV10 finite displacements for the vibrations, at 0 K", "program": "dft", "known_error": "In our tests against measurements, in r²SCAN, electronic permittivities of main-group and closed-shell compounds were typically 4% too high (65 crystals), and static ones under 20 were 4% off (85, mostly measured at room temperature)."}, "notes": ["In our tests on crystals that have gaps under 1.5 eV and no Pb or Bi, the electronic permittivity was up to 40% off.", "The indices and the reflectance, at normal incidence, hold well below the gap and above the vibrations, and the polarisability is by Clausius and Mossotti's relation. A single permittivity is a mean over directions, and the single index and the reflectance follow from the mean electronic permittivity. The principal indices are listed lowest first, and the birefringence is their spread.", "Tensors have x along a and y in the plane of a and b, and a Born tensor is that of the atom at its site's listed position, with a row for each direction of the field.", "The listed frequencies are harmonic, at Γ and transverse, with each degenerate set given once. Stability away from Γ wasn't calculated.", "The values leave out spin–orbit coupling.", "The remaining notes are on the crystal's structure and ground state.", "Without spin–orbit coupling, a narrow gap in r²SCAN+rVV10 of a compound of Sb, Te, Hg or Tl can be too wide as well as too narrow."], "caution": "Some of these results are doubtful; see the notes after them.", "structure": {"cell": {"a": 3.982, "c": 34.869}, "sites": [["Ga", "6c", 0, 0, 0.2455], ["Si", "6c", 0, 0, 0.177], ["Te", "6c", 0, 0, 0.3841]], "relaxed_in": "r²SCAN+rVV10", "starting_structure": "a calculated one, made by putting other elements into a structure from the Materials Project or the Crystallography Open Database and relaxing it with the learned potential PET-OMat"}, "values": {"static_permittivity": 10.7, "electronic_permittivity": 9.37, "ionic_permittivity": 1.31, "refractive_index": 3.06, "principal_refractive_indices": [2.803, 3.181, 3.181], "birefringence": 0.379, "reflectance_below_the_gap": 0.257, "electronic_polarisability_Å3_per_formula_unit": 14.0, "static_permittivity_tensor": [[12.0, 0, 0], [0, 12.0, 0], [0, 0, 8.07]], "electronic_permittivity_tensor": [[10.1, 0, 0], [0, 10.1, 0], [0, 0, 7.85]], "born_charges_e": [{"site": "Ga", "mean": 1.79, "tensor": [[2.18, 0, 0], [0, 2.18, 0], [0, 0, 1.03]]}, {"site": "Si", "mean": -0.14, "tensor": [[-0.09, 0, 0], [0, -0.09, 0], [0, 0, -0.24]]}, {"site": "Te", "mean": -1.65, "tensor": [[-2.09, 0, 0], [0, -2.09, 0], [0, 0, -0.79]]}], "infrared_active_frequencies_cm-1": [90, 181, 185, 340], "permittivity_that_each_adds": [0.01, 0.05, 1.24, 0.03], "other_optical_frequencies_cm-1": [43, 82, 185, 235, 441, 463], "highest_polar_longitudinal_frequency_cm-1": 341}, "ground_state": {"method": "r²SCAN+rVV10", "program": "dft", "energy_above_hull_meV_per_atom": 25, "magnetic_order": "none"}, "notes_on_the_results": {"notes": ["The least direct gap is only 1.26 eV in r²SCAN+rVV10, whose gaps are usually too narrow, so the electronic permittivity and the figures that grow with it may be too large. In our tests r²SCAN's ε∞ was 7% above measurement in GaAs, but 29% in Cu₂O, whose band edge has d states.", "Of the 1.31 that the ions add to the mean permittivity, 1.24 comes from the vibration at 185 cm⁻¹ (kinetic energy 65% Ga and 35% Te). The polar vibrations' mean frequency, weighted by what each adds and taken over inverse squares, is 186 cm⁻¹.", "The lowest optical vibration's kinetic energy is 66% Te and 34% Ga, and the highest one's 100% Si.", "The structure's symmetry forbids piezoelectricity."]}, "run_times": {"this_property": ["r²SCAN+rVV10 finite-difference Γ-point phonons with their ground state (6 atoms, 169 k-points): 17 s on 16 vCPUs (AMD EPYC).", "r²SCAN DFPT permittivity and Born charges with their ground state (6 atoms, 169 k-points, 675-point k-mesh for the density and further k-points of its own for the field's response): 41 s on 16 vCPUs (AMD EPYC).", "Together these used 15 vCPU-minutes."]}}